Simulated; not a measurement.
{"formula": "BiSbTeO6", "space_group": "P-31c", "property": "Bader charges", "method": {"name": "r²SCAN, with Bader's analysis of the density", "program": "our DFT code", "known_error": "In our tests on over 100 crystals, our DFT code's and VASP's mean charges of an element differed by 0.01 e in the median, and by about 0.3 e at most, in perchlorates, where our DFT code's match a calculation with all the electrons."}, "notes": ["A Bader charge is not an oxidation state: in a salt it's usually smaller, and in an alloy it also counts how the atoms share the space.", "Our own script averages the atoms' charges, and gives any maximum of the density on a bond between two like atoms of a non-metal or metalloid to those atoms.", "The values leave out spin–orbit coupling.", "The remaining notes are on the crystal's structure and ground state.", "The gap in r²SCAN is typically 20 to 30% too narrow, by our tests.", "With spin–orbit coupling a gap in r²SCAN is usually too narrow, so it needn't be nearer the real one than the gap without."], "values": {"mean_charges_e": {"Bi": 2.08, "Sb": 3.04, "Te": 2.36, "O": -1.25}, "mean_basin_volumes_Å3": {"Bi": 18.6, "Sb": 9.1, "Te": 14.5, "O": 14.6}}, "structure": {"cell": {"a": 5.536, "c": 9.78}, "sites": [["Bi", "2b", 0, 0, 0], ["Sb", "2c", "1/3", "2/3", 0.25], ["Te", "2d", "2/3", "1/3", 0.25], ["O", "12i", 0.0256, 0.3723, 0.1377]], "relaxed_in": "r²SCAN", "starting_structure": "a calculated one from the Alexandria database"}, "ground_state": {"method": "r²SCAN", "program": "our DFT code", "energy_above_hull_meV_per_atom": 169, "magnetic_order": "none"}, "run_times": {"this_property": ["Our DFT code, r²SCAN single point with Bader charges (18 atoms, 196 k-points): 23 s on 4 vCPUs (AMD EPYC)."]}}